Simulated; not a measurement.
{"material": "CoGe", "space_group": "C2/m (12)", "method": "Plane-wave PAW DFT in our DFT code, on a perfect, fully ordered crystal, which may really be disordered, or stable only at another pressure or temperature. The main method, r²SCAN, relaxed it at 0 K within its space group, and searched its primitive cell for a lower electronic or magnetic state. Its Fermi surface is in r²SCAN, PBEsol, LAK (the meta-GGA of Lebeda, Aschebrock and Kümmel), HSE06 and r²SCAN with spin–orbit coupling, all from that structure and any moments, with no further search. Spin–orbit coupling is left out unless it's named. The interpolated bands were cut into sheets at a row of energies, for a thermal mean at 295 K, and Chambers's formula was summed over the electrons' semiclassical orbits on them, without magnetic breakdown. Except in any section on phonons, the scattering isn't calculated. Every state is assumed to have either the same mean free path λ or the same relaxation time, whose size then cancels from the weak-field Hall coefficient.", "definitions": "The Hall tensor R is that of E = (R B) × J, and is negative for electrons. Its mean is a third of its trace. The Hall density is 1/|eR|, from that mean, and counts the carriers only for a single round pocket. ρλ is the resistivity times an equal path, and its mean is that of the mean conductivity. The Hall mobility is the size of the mean R over the mean resistivity, so in an anisotropic metal it mixes directions. It's left out where the anisotropy is extreme, or puts it above the mobility for every choice of axes. The ballistic conductance is per area of the named plane. x lies along a, y in the plane of a and b, and z at right angles to both.", "tests": "Our tests, as shares of a Hall tensor's largest component (or of 0.5e-10 m³/C, if that is more), for assumed scattering: in the main method, finer meshes and sheets moved about 4,000 metals' tensors at 0 K by a median 0.3%, about one in 100 by over 10%, and the worst by 56%. Our own sum over the triangles stands in for the orbits where the usual sheets failed, where ρλ differs over tenfold between directions, or where the tensors at 0 and 295 K lie very far apart. In PBEsol, VASP with BoltzTraP2 repeated 131 cells of up to 8 atoms within a median 2.5% for equal paths and 5% for equal times, though a tenth were over about 20% off, and the worst 73%. The finer settings moved the mean transverse magnetoresistance at 100 T nm by a median 0.3% of itself and up to 20%, where it's over 0.001%. HSE06's k-mesh is twice as coarse as the others', and neither it nor the phonons' meshes were tested.", "lab_check": "Our Hall coefficients missed their lab check, which was fixed beforehand for equal paths. In 15 nonmagnetic compounds at room temperature, two of them silicides and none an aluminide, the main method's differed from the measured ones by a median 59%, with one sign wrong, and 5 of 14 elements' signs were wrong too. For equal times the compounds' differed by 57%, with no sign wrong. With the phonons' own scattering they differed by 39%, with no sign wrong, in the 14 that gave a value. Most of the measurements are of films or were read off figures, and three doubtful ones were left out. Other studies of three of our worst misses, which we looked for only afterwards, differ from those used by up to tenfold and lie nearer to ours, so these figures may overstate our errors up to twofold.", "doubts": ["Some of these results are doubtful; see the notes after them."], "with_the_phonons'_scattering": {"method": "The linearised Boltzmann equation was solved at 295 K, at each functional's own 0 K lattice and without spin–orbit coupling, with harmonic phonons and their couplings from density-functional perturbation theory. It leaves out thermal expansion, anharmonicity, defects and all other scattering. The mean free path is ρλ over the resistivity, averaged over three axes.", "no_result": {"r²SCAN": "It ran out of memory."}}, "Hall_coefficient_at_295_K_for_assumed_scattering_1e-10_m3_C": {"r²SCAN": {"equal_mean_free_paths": {"xx": 1.57, "xz": 0.009, "yy": -1.18, "zx": 0.007, "zz": 1.25, "mean": 0.546}, "equal_relaxation_times": {"xx": 1.4, "xz": 0.22, "yy": -1.68, "zx": 0.376, "zz": 1.5, "mean": 0.406}}, "PBEsol": {"equal_mean_free_paths": {"xx": 1.53, "xz": -0.008, "yy": -0.937, "zx": -0.027, "zz": 1.3, "mean": 0.629}, "equal_relaxation_times": {"xx": 1.43, "xz": 0.201, "yy": -1.46, "zx": 0.332, "zz": 1.61, "mean": 0.53}}, "LAK": {"equal_mean_free_paths": {"xx": 1.62, "xz": 0.021, "yy": -1.54, "zx": 0.041, "zz": 1.22, "mean": 0.43}, "equal_relaxation_times": {"xx": 1.4, "xz": 0.247, "yy": -2.05, "zx": 0.445, "zz": 1.26, "mean": 0.205}}, "HSE06": {"equal_mean_free_paths": {"xx": 1.64, "xz": 0.039, "yy": -2.01, "zx": 0.072, "zz": 1.18, "mean": 0.27}, "equal_relaxation_times": {"xx": 1.58, "xz": 0.246, "yy": -2.63, "zx": 0.51, "zz": 1.08, "mean": 0.014}}, "r²SCAN with spin–orbit coupling": {"equal_mean_free_paths": {"xx": 1.58, "xz": 0.009, "yy": -1.24, "zx": 0.006, "zz": 1.25, "mean": 0.529}, "equal_relaxation_times": {"xx": 1.39, "xz": 0.181, "yy": -1.7, "zx": 0.32, "zz": 1.54, "mean": 0.41}}}, "its_mean_for_equal_paths": {"sign": "All 5 methods with a value have it positive, though they share that assumption.", "range_across_methods_1e-10_m3_C": 0.359, "as_percent_of_their_mean_size": 75.0}, "from_that_mean": {"r²SCAN": {"sign": "as of holes", "Hall_density_1e22_per_cm3": 11.4, "Hall_density_per_atom": 1.48, "Hall_mobility_for_each_nm_of_path_cm2_V_s": 0.454}, "PBEsol": {"sign": "as of holes", "Hall_density_1e22_per_cm3": 9.92, "Hall_density_per_atom": 1.29, "Hall_mobility_for_each_nm_of_path_cm2_V_s": 0.527}, "LAK": {"sign": "as of holes", "Hall_density_1e22_per_cm3": 14.5, "Hall_density_per_atom": 1.88, "Hall_mobility_for_each_nm_of_path_cm2_V_s": 0.355}, "HSE06": {"sign": "as of holes", "Hall_density_1e22_per_cm3": 23.1, "Hall_density_per_atom": 2.99, "Hall_mobility_for_each_nm_of_path_cm2_V_s": 0.221}, "r²SCAN with spin–orbit coupling": {"sign": "as of holes", "Hall_density_1e22_per_cm3": 11.8, "Hall_density_per_atom": 1.53, "Hall_mobility_for_each_nm_of_path_cm2_V_s": 0.439}}, "by_band_in_r²SCAN_for_equal_paths": {"about": "The bands near the Fermi level, upwards in energy, but for those with next to no part. Two that a screw axis sticks together on a face of the zone count as one.", "bands": [{"percent_of_the_conductivity": 21.1, "part_of_the_mean_Hall_coefficient_1e-10_m3_C": 0.6}, {"percent_of_the_conductivity": 31.5, "part_of_the_mean_Hall_coefficient_1e-10_m3_C": -0.188}, {"percent_of_the_conductivity": 23.9, "part_of_the_mean_Hall_coefficient_1e-10_m3_C": 0.001}, {"percent_of_the_conductivity": 23.6, "part_of_the_mean_Hall_coefficient_1e-10_m3_C": 0.132}]}, "magnetoresistance": {"about": "The rise of the resistivity in a field, in % and to no finer than 0.001, for equal paths. It depends only on the field times the path. A mean is over fields and currents along x, y and z. These values have no lab check.", "transverse_mean": {"r²SCAN": {"100 T nm": 0.69, "1000 T nm": 20.0}, "PBEsol": {"100 T nm": 0.72, "1000 T nm": 22.0}, "LAK": {"100 T nm": 0.6, "1000 T nm": 19.0}, "HSE06": {"100 T nm": 0.41, "1000 T nm": 16.0}, "r²SCAN with spin–orbit coupling": {"100 T nm": 0.6, "1000 T nm": 20.0}}, "longitudinal_mean": {"r²SCAN": {"100 T nm": 0.39, "1000 T nm": 12.0}, "PBEsol": {"100 T nm": 0.36, "1000 T nm": 11.0}, "LAK": {"100 T nm": 0.34, "1000 T nm": 11.0}, "HSE06": {"100 T nm": 0.25, "1000 T nm": 11.0}, "r²SCAN with spin–orbit coupling": {"100 T nm": 0.32, "1000 T nm": 11.0}}, "in_r²SCAN_at_100_T_nm": {"field along x": {"current along x": 0.87, "current along y": 0.049, "current along z": 0.59}, "field along y": {"current along x": 1.5, "current along y": 0.037, "current along z": 0.32}, "field along z": {"current along x": 1.7, "current along y": 0.043, "current along z": 0.26}}}, "Fermi_surface": {"r²SCAN": {"rho_lambda_1e-16_ohm_m2": {"xx": 32.9, "xz": 0.574, "yy": 6.05, "zx": 0.574, "zz": 18.5, "mean": 12.0}, "mean_speed_1e5_m_s": 4.81, "ballistic_conductance_1e15_S_m2": {"(001)": 0.433, "(100)": 0.337, "(010)": 0.944, "(110)": 0.904, "(101)": 0.42, "(011)": 0.833, "(111)": 0.799}}, "PBEsol": {"rho_lambda_1e-16_ohm_m2": {"xx": 31.5, "xz": 1.1, "yy": 6.04, "zx": 1.1, "zz": 18.6, "mean": 11.9}, "mean_speed_1e5_m_s": 4.49, "ballistic_conductance_1e15_S_m2": {"(001)": 0.436, "(100)": 0.348, "(010)": 0.946, "(110)": 0.908, "(101)": 0.418, "(011)": 0.836, "(111)": 0.8}}, "LAK": {"rho_lambda_1e-16_ohm_m2": {"xx": 35.8, "xz": -0.0398, "yy": 6.03, "zx": -0.0398, "zz": 18.5, "mean": 12.1}, "mean_speed_1e5_m_s": 4.93, "ballistic_conductance_1e15_S_m2": {"(001)": 0.429, "(100)": 0.319, "(010)": 0.943, "(110)": 0.903, "(101)": 0.418, "(011)": 0.831, "(111)": 0.798}}, "HSE06": {"rho_lambda_1e-16_ohm_m2": {"xx": 43.6, "xz": 0.918, "yy": 6.0, "zx": 0.918, "zz": 18.0, "mean": 12.2}, "mean_speed_1e5_m_s": 7.03, "ballistic_conductance_1e15_S_m2": {"(001)": 0.445, "(100)": 0.285, "(010)": 0.948, "(110)": 0.906, "(101)": 0.423, "(011)": 0.829, "(111)": 0.795}}, "r²SCAN with spin–orbit coupling": {"rho_lambda_1e-16_ohm_m2": {"xx": 33.9, "xz": 0.616, "yy": 6.04, "zx": 0.616, "zz": 18.6, "mean": 12.1}, "mean_speed_1e5_m_s": 4.77, "ballistic_conductance_1e15_S_m2": {"(001)": 0.431, "(100)": 0.331, "(010)": 0.944, "(110)": 0.904, "(101)": 0.416, "(011)": 0.833, "(111)": 0.798}}}, "at_0_K": {"Hall_coefficient_1e-10_m3_C": {"r²SCAN": {"equal_mean_free_paths": {"xx": 1.57, "xz": 0.012, "yy": -1.29, "zx": 0.011, "zz": 1.25, "mean": 0.511}, "equal_relaxation_times": {"xx": 1.39, "xz": 0.217, "yy": -1.7, "zx": 0.376, "zz": 1.5, "mean": 0.398}}}, "largest_change_of_a_component_with_finer_meshes_and_sheets_in_r²SCAN": {"equal_mean_free_paths": {"1e-10_m3_C": 0.003, "percent_of_the_largest_component": 0.2}, "equal_relaxation_times": {"1e-10_m3_C": 0.002, "percent_of_the_largest_component": 0.1}}}, "copper_calculated_likewise": {"Hall_coefficient_at_295_K_1e-10_m3_C": {"with_the_phonons'_scattering": {"r²SCAN": -0.399, "PBEsol": -0.389, "RPBE": -0.477}, "equal_mean_free_paths": {"r²SCAN": -0.357, "PBEsol": -0.358, "LAK": -0.35, "HSE06": -0.375}, "equal_relaxation_times": {"r²SCAN": -0.452, "PBEsol": -0.453, "LAK": -0.444, "HSE06": -0.472}}, "transverse_magnetoresistance_at_100_T_nm_percent": {"r²SCAN": 0.027, "PBEsol": 0.027, "LAK": 0.027, "HSE06": 0.028}}, "structure_in_r²SCAN": {"conventional_cell": {"lengths_A": [11.6072, 3.7146, 4.8719], "angles_deg": [90.0, 99.38, 90.0]}, "primitive_vectors_A": [[5.8036, -1.8573, 0.0], [5.8036, 1.8573, 0.0], [-0.7943, 0.0, 4.8067]], "fractional_sites": [["Co", 0.0, 0.0, 0.0], ["Co", 0.0, 0.0, 0.5], ["Co", 0.1955, 0.1955, 0.3254], ["Co", 0.8045, 0.8045, 0.6746], ["Ge", 0.1838, 0.1838, 0.8181], ["Ge", 0.8162, 0.8162, 0.1819], ["Ge", 0.431, 0.431, 0.7194], ["Ge", 0.569, 0.569, 0.2806]]}, "notes_on_the_results": {"doubts": ["In HSE06 the program warned of a possible lower state, with a gap or unpaired spins, though true metals can get that warning too. None was searched for.", "In r²SCAN its ρλ differs 5.4-fold between directions, so a polycrystal's Hall coefficient can lie far from this mean."]}, "run_times": ["r²SCAN relaxation of the crystal, with a search for lower electronic states, in our DFT code (8 atoms): 502 s on 32 vCPUs (Intel Xeon).", "r²SCAN Fermi sheets at 295 K, with their orbits in a magnetic field, in our DFT code (8 atoms): 409 s on 16 vCPUs (AMD EPYC 9755).", "r²SCAN Fermi sheets at 0 K, with their orbits in a magnetic field, in our DFT code, 2 runs (8 atoms): 58 to 216 s each on 16 vCPUs (AMD EPYC 9755, Intel Xeon).", "PBEsol Fermi sheets at 295 K, with their orbits in a magnetic field, in our DFT code (8 atoms): 86 s on 16 vCPUs (AMD EPYC 9R45).", "LAK Fermi sheets at 295 K, with their orbits in a magnetic field, in our DFT code (8 atoms): 199 s on 16 vCPUs (AMD EPYC).", "HSE06 Fermi sheets at 295 K, with their orbits in a magnetic field, in our DFT code (8 atoms): 201 s on 16 vCPUs (Intel Xeon).", "r²SCAN with spin–orbit coupling Fermi sheets at 295 K, with their orbits in a magnetic field, in our DFT code (8 atoms): 303 s on 16 vCPUs (Intel Xeon).", "r²SCAN phonons and their Hall coefficient, in our DFT code, in which at least one calculation stopped for want of memory: 22,472 s on 32 vCPUs (AMD EPYC)."]}